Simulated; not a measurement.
{"formula": "K2Tb2US6", "space_group": "C2/m", "property": "magnetic ground state among collinear orders", "method": {"name": "r²SCAN+rVV10", "program": "our DFT code", "known_error": "On compounds of Ce, Yb and the actinides in our tests, it told rightly whether a magnet has a net moment or is an antiferromagnet in 29 of 41, and gave moments to 30 of 43 that have no magnetic order. Its competing phases and elements may have used any of our builds. Put on one zero, their energies agreed within 0.13 meV per atom in nine of ten, but about one magnetic run in fifty ended in another state."}, "notes": ["The moments are spins alone, and a site's is that within a sphere whose radius is about 0.4 of its atom's shortest bond.", "The values with spin–orbit coupling rest on a further run, with no atom moved and the spins started along c. All the others leave it out. That run, and the one without it on the same k-points, are VASP's in r²SCAN, since our DFT code can't add it with our PAW files that hold 4f electrons in the core. VASP's hold them there too. A small change in an actinide's spin doesn't show that the coupling matters little.", "Tb is calculated as trivalent, with its 4f electrons held in the core, so their moment and levels are left out. Its PAW file is pslibrary's, regenerated with an added f projector that was set by agreement with VASP.", "A partly filled 5f shell has several states in r²SCAN, and a calculation can end in one that is up to 0.1 eV per atom above the lowest, with another gap and another ranking of the magnetic orders.", "The moments on uranium are the spins alone, without the orbital moment, which opposes the spin and is usually as large or larger. The real moments on uranium, and their order, may be quite different, or they may vanish.", "r²SCAN puts the filled 5f levels of uranium too high and the empty ones too low, so the real gap may be much wider than r²SCAN's.", "The ground state's values with spin–orbit coupling are our DFT code's without it, plus the changes that VASP finds in r²SCAN, since our DFT code can't add it with our PAW files that hold 4f electrons in the core.", "The nearest spins form triangles, whose three spins can't all be opposed. So a non-collinear order, which this search leaves out, may be lower."], "caution": "Some of these results are doubtful; see the notes after them.", "structure": {"cell": {"a": 6.954, "b": 12.065, "c": 7.727, "beta": 107.68}, "sites": [["K", "4g", 0, 0.1685, 0], ["Tb", "4h", 0, 0.3336, 0.5], ["U", "2c", 0, 0, 0.5], ["S", "4i", 0.2599, 0, 0.301], ["S", "8j", 0.2308, 0.1659, 0.6995]], "relaxed_in": "r²SCAN+rVV10", "starting_structure": "a calculated one from the Alexandria database"}, "values": {"magnetic_order_without_4f_moments": "antiferromagnetic", "kind_of_order_is_decided_in_this_method": true, "net_moment_without_4f_moments_μB_per_formula_unit": 0.0, "site_moments_without_4f_moments_μB": {"U": [1.9, -1.9]}, "with_spin_orbit": {"sizes_of_spin_moments_without_4f_moments_μB": {"U": 1.8}}, "without_it_on_the_same_k_points": {"sizes_of_spin_moments_without_4f_moments_μB": {"U": 1.88}}, "list_of_orders": [{"order": "the ground state's order (spins opposed in all of the U–U pairs at 6.94 Å, half at 6.97 Å and all at 7.73 Å)", "energy_meV_per_magnetic_atom": -56}, {"order": "spins opposed in all of the U–U pairs at 6.94 Å, half at 6.97 Å and none at 7.73 Å", "energy_meV_per_magnetic_atom": -56}, {"order": "spins opposed in none of the U–U pairs at 6.94 Å, all at 6.97 Å and none at 7.73 Å", "energy_meV_per_magnetic_atom": -0.1}, {"order": "spins opposed in none of the U–U pairs at 6.94 Å, all at 6.97 Å and all at 7.73 Å", "energy_meV_per_magnetic_atom": -0.1}, {"order": "parallel spins", "energy_meV_per_magnetic_atom": 0}]}, "ground_state": {"method": "r²SCAN+rVV10", "program": "our DFT code", "energy_above_hull_meV_per_atom": 21}, "notes_on_the_results": {"notes": ["By their coarse meshes of k-points, the list's energies can be several meV off.", "Spins are opposed in 2/3 of the U–U pairs at 6.96 Å and in all at 7.73 Å. The spins form alternating (1 1 −1) layers, 5.3 Å apart. With its spins parallel, the net moment is 2.00 μB per formula unit, which counts the spin outside the spheres too.", "This is the lowest state found from seven collinear starts. The list's distances and energies, per U, are from rougher runs with fewer k-points, on the structure relaxed from parallel spins. With the two compared states relaxed and with the full k-points, this state lies 6.8 meV per U below parallel spins. The list leaves out further states, from 0.0 up.", "In its magnetic order, a distortion strains the crystal by up to 0.3%, which is averaged out in the structure that is given.", "The list's differences are far larger than the final runs', so its states probably have other fillings of the orbitals, and those differences aren't couplings of the spins."]}}